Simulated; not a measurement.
{"formula": "W7MoSe16", "space_group": "P-6m2", "property": "Pockels effect", "method": {"name": "r²SCAN perturbation theory for χ⁽²⁾, the Raman tensors and the Born charges, and r²SCAN+rVV10 finite displacements for the vibrations at Γ, in a clamped cell at 0 K and at low optical frequency", "program": "The DFT code, with our own scripts for combining those by Veithen, Gonze and Ghosez's formula", "known_error": "In our tests on three crystals whose gaps in r²SCAN are under 1.5 eV, CdSe's r was 0.9 times the measured one, GaAs's 1.4 times, and CuCl's had the wrong sign."}, "notes": ["r is in Voigt's notation, with x along a and z along c. Symmetry gives the entries that aren't listed, and all change sign in the inverted crystal.", "Each largest value is over all polarisations of the light and directions of the field. The field's sense, which isn't given, is the one that makes r positive, and its parts' signs follow that.", "A field E changes the refractive index n by −n³rE/2.", "The values leave out spin–orbit coupling."], "caution": "The crystal's structure or ground state is in some doubt; see the notes after the results.", "structure": {"cell": {"a": 6.602, "c": 13.143}, "sites": [["W", "1a", 0, 0, 0], ["W", "3j", 0.5, 0.5, 0], ["W", "3k", 0.8327, 0.1673, 0.5], ["Mo", "1d", "1/3", "2/3", 0.5], ["Se", "2g", 0, 0, 0.3737], ["Se", "2h", "1/3", "2/3", 0.1267], ["Se", "6n", 0.5001, 0.4999, 0.3734], ["Se", "6n", 0.8333, 0.1667, 0.1267]], "relaxed_in": "r²SCAN+rVV10", "starting_structure": "an ordered model of a disordered alloy, made by putting other elements into a structure from the Materials Project or the Crystallography Open Database and relaxing it with the learned potential PET-OMat"}, "values": {"largest_r_pm_per_V": 0.03, "largest_n3r_pm_per_V": 1.9, "largest_n3r_over_the_permittivity_along_the_field_pm_per_V": 0.13, "of_the_largest_r": {"light_polarised": "along a", "field": "at θ = 90° from z and φ = 90° from x", "electrons_part_pm_per_V": 0.04, "ions_part_pm_per_V": -0.01, "clamped_permittivity_along_the_field": 14.8, "vibrations_that_give_most": [{"frequency_cm-1": 248, "part_pm_per_V": 0.05, "kinetic_energy": "54% on Se and 46% on W"}, {"frequency_cm-1": 244, "part_pm_per_V": -0.02, "kinetic_energy": "53% on Se and 46% on W"}, {"frequency_cm-1": 292, "part_pm_per_V": -0.02, "kinetic_energy": "60% on Mo and 39% on Se"}]}, "of_the_largest_n3r_over_the_permittivity": {"light_polarised": "along a", "field": "at θ = 61° from z and φ = −90° from x", "refractive_index": 3.822, "r_pm_per_V": 0.03, "electrons_part_pm_per_V": 0.04, "ions_part_pm_per_V": -0.01, "clamped_permittivity_along_the_field": 12.8, "vibrations_that_give_most": [{"frequency_cm-1": 248, "part_pm_per_V": 0.04, "kinetic_energy": "54% on Se and 46% on W"}, {"frequency_cm-1": 244, "part_pm_per_V": -0.02, "kinetic_energy": "53% on Se and 46% on W"}]}, "r_pm_per_V": {"r22": -0.03}, "electrons_parts_pm_per_V": {"r22": -0.04}, "ions_parts_pm_per_V": {"r22": 0.01}, "refractive_indices_for_light_polarised": {"across c": 3.822, "along c": 2.524}}, "ground_state": {"method": "r²SCAN+rVV10", "program": "dft", "energy_above_hull_meV_per_atom": 0, "magnetic_order": "none"}, "notes_on_the_results": {"notes": ["The electrons' response keeps r²SCAN's own gap, which is about 1.2 eV on its k-mesh, though a mesh can miss the band edges. The cell is clamped, as above its acoustic resonances, so the part that a piezoelectric strain adds is left out.", "The product n³r is largest for about the same light and field as r.", "The remaining notes are on the crystal's structure and ground state.", "At its size, the gap in r²SCAN+rVV10 is typically 20 to 40% too narrow, by our tests, and can be under half the real one."]}, "run_times": {"this_property": ["r²SCAN DFPT Raman tensors and χ⁽²⁾ with their ground state (24 atoms, 32 k-points, 196-point k-mesh for the density and further k-points of its own for the field's response): 17 min on 16 vCPUs (AMD EPYC).", "r²SCAN+rVV10 finite-difference Γ-point phonons with their ground state (24 atoms, 75 k-points): 9.5 min on 16 vCPUs (AMD EPYC).", "r²SCAN DFPT permittivity and Born charges with their ground state (24 atoms, 75 k-points, further k-points of its own for the field's response): 4.0 min on 4 vCPUs (AMD EPYC 9R45).", "Together these used 7.5 vCPU-hours."]}}